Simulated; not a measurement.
{"material": "amorphous SiO₂/largely crystalline HfO₂ with an oxide layer of 50% Na and 50% Zr", "family": "dipole layers between amorphous silica and largely crystalline hafnia", "design": {"dopant": "Zr", "codopant": "Na", "share": 50}, "added_cations_1e14_per_cm2": {"Na": 3.63, "Zr": 3.63}, "method": "Learned potentials made this structure. NEP89 quenched the two films, and PET-MAD relaxed them, and then, with every mass set to 25 u, melted the middle of the stack at 5000 K, held it at 3200 K for 4.5 ps, cooled it to 1400 K in 9 ps and then to 100 K, and relaxed it. r²SCAN at 500 eV (PAW, Γ point, dipole correction) then relaxed it for up to 12 steps, towards 0.12 eV/Å. Atoms tagged 0 stayed where the potentials put them, and those tagged 2 moved as one body. The undoped stacks' and crystalline oxides' values were calculated beforehand in the DFT code, with the same PAW files. A threshold shift is the vacuum step of a blank, which is the same stack with a layer of HfO₂, less this stack's.", "check_against_measurements": "This method missed its check: for six elements, differences between mean shifts were 0.32 V off, where 0.25 was allowed and predicting no change gives 0.44. That supports a large change's direction, and not its size. The other quantities are unchecked. No measured shift was compared for Na. No measured shift was compared for Zr.", "limits": "There is no silicon channel, gate metal or fixed charge, and the layer was put at the interface by hand. The potentials have no explicit long-range electrostatics. PET-MAD's energies favour large dipoles more than r²SCAN's do, so it probably exaggerates differences between layers. The slab's free faces can set its gap. The melt's height is fixed by an assumed volume for each oxide, which the added thickness mostly repeats.", "note": "This is one small glass. Its step scatters from glass to glass by 0.6 to 1.2 V, depending on the layer, so only the mean of many is a prediction. A state's shares are as the DFT code divides it among the atoms, and another division would give other shares.", "zero_of_the_shifts": "The blank only adds HfO₂ to HfO₂, which should shift nothing, yet its vacuum step lies 0.26 ± 0.05 V from that of the stack with no layer, for an unknown cause. So the zero of these shifts is unsure by about that much, and those from the blank were mostly more negative than the measured ones.", "threshold_shift_of_all_cells_V": {"mean": -0.966, "standard_error": 0.083, "cells": 127, "mean_from_the_stack_with_no_layer": -0.701}, "r2SCAN": {"vacuum_step_hafnia_less_silica_eV": -0.979, "slab_gap_eV": 3.977, "highest_filled_state_shares": {"O": 0.94, "Si": 0.0, "Hf": 0.04, "Zr": 0.0, "Na": 0.02}, "lowest_empty_state_shares": {"O": 0.4, "Si": 0.0, "Hf": 0.22, "Zr": 0.37, "Na": 0.0}, "threshold_shift_V": -0.028, "largest_force_left_eV_per_angstrom": 0.113, "dopants": {"Na": {"effective_coordination_number": 4.33, "oxygen_bond_angstrom": 2.342, "share_of_its_oxygens_on_Si": 0.31, "share_of_its_oxygens_on_Hf": 0.75}, "Zr": {"effective_coordination_number": 5.25, "oxygen_bond_angstrom": 2.072, "share_of_its_oxygens_on_Si": 0.38, "share_of_its_oxygens_on_Hf": 0.71}}, "Si_O_Si_bridges": 42, "oxygens_on_one_Si": 12, "O_O_bonds": 0}, "structure_from_the_learned_potentials": {"cell_angstrom": [10.5, 10.5, 29.0], "elements": "O Si O Si O O O O O O Si O Si O O O O Si O Si O O O Si O O Si O O O O Si Si Si O O Si O Si O O O O O O O Si Si Si O Si O Si Si O Si O O O O Si O Si Si O O O O O O Si O O Hf O O Hf Hf Hf Hf O Hf O O Hf O Hf Hf Hf Hf O Hf O O O Hf O O Hf Hf O O O O O O O O O O O Hf Hf O O O O O Hf O Hf Hf O Hf Hf O O O Hf O O O O O O O Hf O O O O O O O O O O Zr O Zr Na Na O O Na Na O O Zr Zr O O", "tags": "011100111010010010100100011001100000111000110001110100000111101111111011211212222112122221111221122112222122121211212221211211122221121111121211111111111111111111", "positions_angstrom": [[3.092, 1.121, 7.804], [0.38, 8.748, 11.381], [5.371, 6.242, 9.87], [5.659, 7.74, 10.504], [2.183, 6.984, 6.012], [3.866, 6.94, 8.053], [9.285, 1.488, 10.252], [10.058, 8.419, 9.995], [3.487, 0.174, 11.581], [9.058, 6.115, 8.722], [3.027, 9.448, 10.65], [5.565, 9.463, 7.645], [1.804, 0.98, 8.769], [0.168, 6.214, 10.791], [3.583, 2.873, 5.989], [0.832, 9.074, 6.651], [1.371, 1.88, 10.063], [8.568, 6.41, 7.211], [2.171, 10.018, 9.395], [7.041, 9.083, 8.207], [3.903, 4.361, 8.286], [10.367, 8.235, 12.821], [1.005, 6.893, 8.324], [4.42, 4.039, 6.772], [9.868, 6.897, 6.322], [5.918, 7.525, 12.101], [6.802, 3.093, 12.321], [9.535, 0.22, 5.643], [8.294, 2.97, 8.272], [9.491, 3.985, 10.597], [4.319, 8.597, 10.259], [8.001, 0.454, 6.175], [0.483, 0.132, 6.377], [3.167, 1.306, 6.198], [6.786, 10.088, 5.438], [8.024, 4.979, 6.588], [2.815, 4.649, 11.917], [8.074, 3.049, 13.35], [8.834, 4.27, 14.134], [7.524, 7.674, 7.453], [7.779, 2.079, 5.997], [0.487, 0.898, 7.824], [6.857, 8.614, 9.761], [9.303, 5.28, 12.93], [7.997, 10.326, 7.705], [5.934, 3.531, 6.979], [3.774, 6.914, 6.408], [8.522, 2.869, 9.895], [0.168, 1.382, 11.073], [1.969, 8.398, 11.32], [7.532, 3.424, 6.921], [3.407, 3.164, 12.108], [3.947, 5.738, 9.16], [5.308, 9.598, 6.048], [4.627, 8.132, 5.697], [0.841, 7.464, 6.8], [4.285, 0.281, 5.631], [7.136, 2.824, 10.761], [5.868, 1.938, 13.035], [2.134, 10.291, 13.94], [0.467, 2.329, 14.097], [4.343, 5.45, 5.944], [10.296, 6.911, 9.414], [5.791, 1.936, 14.703], [0.239, 2.182, 12.48], [3.479, 5.666, 13.061], [1.222, 4.553, 12.254], [2.999, 5.369, 10.439], [10.297, 10.478, 17.537], [1.712, 0.873, 5.566], [10.274, 4.94, 11.664], [6.182, 4.555, 12.465], [3.685, 3.185, 21.556], [3.487, 6.75, 18.682], [5.606, 6.154, 15.301], [8.886, 8.431, 23.51], [0.389, 9.473, 14.284], [10.183, 3.18, 23.138], [2.271, 8.433, 22.038], [4.935, 3.181, 23.14], [6.406, 10.181, 21.748], [8.969, 10.225, 19.425], [4.984, 8.122, 19.38], [8.935, 6.68, 21.553], [1.052, 1.425, 18.391], [8.886, 1.433, 23.51], [10.182, 6.68, 23.138], [10.184, 10.18, 23.139], [7.52, 1.431, 22.035], [6.263, 1.472, 18.258], [7.598, 3.221, 17.768], [8.901, 3.248, 19.348], [10.099, 1.424, 19.752], [8.935, 10.179, 21.553], [3.637, 8.434, 23.514], [1.226, 4.651, 18.212], [3.087, 7.999, 17.256], [3.636, 4.937, 23.514], [2.27, 4.934, 22.039], [1.199, 8.675, 17.788], [7.588, 5.04, 19.969], [0.827, 4.931, 23.561], [3.636, 1.434, 23.513], [8.886, 4.932, 23.511], [1.158, 6.683, 21.75], [2.623, 4.877, 19.759], [8.936, 3.181, 21.552], [6.079, 8.43, 23.558], [5.049, 10.463, 17.747], [6.408, 3.18, 21.75], [10.268, 8.662, 19.36], [4.934, 10.18, 23.14], [5.388, 6.062, 13.347], [7.775, 8.398, 19.957], [6.078, 1.43, 23.561], [8.1, 6.67, 18.021], [1.157, 3.181, 21.751], [1.157, 10.183, 21.75], [7.521, 4.931, 22.035], [2.378, 2.89, 17.933], [2.27, 1.432, 22.039], [9.519, 6.753, 19.459], [0.621, 6.647, 18.133], [7.52, 8.431, 22.035], [3.91, 9.986, 19.311], [10.212, 4.848, 19.677], [7.615, 1.51, 19.884], [3.685, 10.182, 21.555], [4.934, 6.68, 23.139], [6.406, 6.68, 21.748], [3.686, 6.684, 21.554], [2.734, 5.396, 17.174], [8.026, 4.974, 15.323], [0.828, 8.431, 23.562], [5.308, 5.803, 18.155], [2.416, 1.425, 19.953], [3.75, 2.97, 19.435], [4.942, 1.354, 19.803], [10.38, 3.094, 17.832], [0.828, 1.43, 23.562], [0.861, 8.352, 15.813], [6.078, 4.93, 23.56], [2.446, 8.371, 19.739], [5.066, 3.148, 17.892], [10.176, 3.588, 14.738], [8.877, 9.299, 15.142], [2.344, 10.39, 17.936], [6.554, 6.812, 19.366], [10.272, 0.995, 14.78], [8.717, 0.396, 16.09], [3.38, 3.322, 16.004], [2.614, 6.678, 15.36], [7.752, 10.499, 17.842], [5.559, 3.459, 15.22], [3.679, 9.904, 16.001], [8.688, 7.158, 15.814], [4.41, 1.132, 14.848], [6.971, 1.295, 15.579], [6.342, 4.652, 16.63], [3.279, 1.362, 13.142], [2.01, 2.469, 14.423], [0.276, 10.365, 11.582]]}, "structure_after_r2SCAN": {"cell_angstrom": [10.5, 10.5, 29.0], "elements": "O Si O Si O O O O O O Si O Si O O O O Si O Si O O O Si O O Si O O O O Si Si Si O O Si O Si O O O O O O O Si Si Si O Si O Si Si O Si O O O O Si O Si Si O O O O O O Si O O Hf O O Hf Hf Hf Hf O Hf O O Hf O Hf Hf Hf Hf O Hf O O O Hf O O Hf Hf O O O O O O O O O O O Hf Hf O O O O O Hf O Hf Hf O Hf Hf O O O Hf O O O O O O O Hf O O O O O O O O O O Zr O Zr Na Na O O Na Na O O Zr Zr O O", "tags": "011100111010010010100100011001100000111000110001110100000111101111111011211212222112122221111221122112222122121211212221211211122221121111121211111111111111111111", "positions_angstrom": [[3.092, 1.121, 7.804], [0.337, 8.764, 11.3], [5.375, 6.232, 9.856], [5.64, 7.734, 10.493], [2.183, 6.984, 6.012], [3.866, 6.94, 8.053], [9.27, 1.505, 10.216], [10.039, 8.477, 9.892], [3.484, 0.166, 11.543], [9.058, 6.115, 8.722], [3.015, 9.44, 10.625], [5.565, 9.463, 7.645], [1.804, 0.98, 8.769], [0.173, 6.293, 10.758], [3.583, 2.873, 5.989], [0.832, 9.074, 6.651], [1.377, 1.884, 10.054], [8.568, 6.41, 7.211], [2.147, 10.008, 9.373], [7.041, 9.083, 8.207], [3.903, 4.361, 8.286], [10.247, 8.251, 12.698], [1.005, 6.893, 8.324], [4.42, 4.039, 6.772], [9.868, 6.897, 6.322], [5.867, 7.54, 12.094], [6.802, 3.189, 12.219], [9.535, 0.22, 5.643], [8.294, 2.97, 8.272], [9.525, 4.015, 10.524], [4.288, 8.568, 10.227], [8.001, 0.454, 6.175], [0.483, 0.132, 6.377], [3.167, 1.306, 6.198], [6.786, 10.088, 5.438], [8.024, 4.979, 6.588], [2.762, 4.704, 11.878], [8.083, 3.123, 13.245], [8.769, 4.411, 14.004], [7.524, 7.674, 7.453], [7.779, 2.079, 5.997], [0.487, 0.898, 7.824], [6.843, 8.612, 9.759], [9.218, 5.4, 12.785], [7.997, 10.326, 7.705], [5.934, 3.531, 6.979], [3.774, 6.914, 6.408], [8.533, 2.898, 9.869], [0.145, 1.407, 11.032], [1.926, 8.422, 11.296], [7.532, 3.424, 6.921], [3.342, 3.215, 12.005], [3.947, 5.738, 9.16], [5.308, 9.598, 6.048], [4.627, 8.132, 5.697], [0.841, 7.464, 6.8], [4.285, 0.281, 5.631], [7.131, 2.866, 10.676], [5.84, 2.064, 12.912], [1.95, 10.427, 13.824], [0.403, 2.5, 14.017], [4.343, 5.45, 5.944], [10.28, 6.949, 9.377], [5.608, 2.228, 14.536], [0.229, 2.239, 12.405], [3.422, 5.691, 13.037], [1.17, 4.614, 12.221], [2.954, 5.43, 10.409], [10.04, 10.62, 17.252], [1.712, 0.873, 5.566], [10.244, 5.011, 11.594], [6.223, 4.664, 12.318], [3.452, 3.377, 21.188], [3.213, 6.929, 18.353], [5.66, 6.449, 15.208], [8.653, 8.623, 23.142], [0.138, 9.66, 14.053], [9.95, 3.372, 22.77], [2.038, 8.625, 21.669], [4.702, 3.373, 22.772], [6.173, 10.373, 21.38], [8.754, 10.381, 19.076], [4.705, 8.33, 19.021], [8.702, 6.872, 21.184], [0.843, 1.603, 18.031], [8.652, 1.625, 23.142], [9.949, 6.872, 22.77], [9.951, 10.372, 22.771], [7.286, 1.623, 21.666], [6.044, 1.626, 17.894], [7.422, 3.404, 17.49], [8.726, 3.383, 19.025], [9.902, 1.589, 19.412], [8.702, 10.371, 21.185], [3.404, 8.626, 23.146], [0.976, 4.826, 17.823], [2.799, 8.161, 16.915], [3.403, 5.129, 23.146], [2.037, 5.126, 21.67], [0.92, 8.833, 17.49], [7.39, 5.266, 19.612], [0.594, 5.123, 23.192], [3.403, 1.626, 23.145], [8.653, 5.124, 23.143], [0.924, 6.875, 21.381], [2.366, 5.072, 19.393], [8.703, 3.373, 21.184], [5.846, 8.622, 23.19], [4.826, 10.61, 17.42], [6.175, 3.372, 21.381], [9.985, 8.771, 19.04], [4.701, 10.372, 22.771], [5.348, 6.062, 13.32], [7.513, 8.586, 19.583], [5.845, 1.622, 23.193], [7.724, 6.784, 17.628], [0.924, 3.373, 21.383], [0.924, 10.375, 21.382], [7.288, 5.123, 21.667], [2.169, 3.078, 17.567], [2.036, 1.624, 21.671], [9.203, 6.86, 19.064], [0.313, 6.797, 17.762], [7.286, 8.623, 21.667], [3.656, 10.191, 18.954], [9.988, 5.001, 19.32], [7.397, 1.669, 19.528], [3.452, 10.374, 21.187], [4.7, 6.872, 22.77], [6.173, 6.872, 21.38], [3.453, 6.876, 21.186], [2.475, 5.6, 16.814], [7.912, 5.114, 15.133], [0.595, 8.623, 23.194], [5.01, 5.925, 17.944], [2.196, 1.635, 19.585], [3.534, 3.18, 19.057], [4.704, 1.557, 19.427], [10.15, 3.236, 17.474], [0.595, 1.622, 23.194], [0.526, 8.513, 15.542], [5.845, 5.122, 23.192], [2.18, 8.55, 19.398], [4.887, 3.342, 17.527], [10.15, 3.806, 14.602], [8.582, 9.618, 14.741], [2.096, 10.547, 17.6], [6.257, 7.037, 19.053], [10.166, 1.21, 14.701], [8.49, 0.644, 15.817], [3.24, 3.719, 15.706], [2.168, 6.883, 14.987], [7.514, 10.625, 17.516], [5.408, 3.805, 14.902], [3.484, 10.026, 15.709], [7.98, 7.488, 15.367], [4.265, 1.371, 14.7], [6.717, 1.631, 15.535], [6.234, 4.867, 16.497], [3.123, 1.434, 13.031], [1.938, 2.613, 14.336], [0.224, 10.388, 11.562]]}, "run_times": ["melt and quench of 2 cells with the learned potential PET-MAD, 64 runs (162 atoms): 2,088 to 6,656 s each on 4 vCPUs (AMD EPYC, Intel Xeon).", "r²SCAN relaxation, 127 runs (162 atoms): 109 to 982 s each on 16 vCPUs (AMD EPYC, Intel Xeon).", "HSE06 single point, 4 runs (162 atoms): 477 to 1,001 s each on 16 vCPUs (AMD EPYC, Intel Xeon)."]}